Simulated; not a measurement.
{"formula": "HfTa3C4", "space_group": "Pm-3m", "property": "electron–phonon coupling and superconductivity", "method": {"name": "Harmonic phonons and their coupling to the electrons by linear response in r²SCAN, without spin–orbit coupling, and then the isotropic Eliashberg equations, with an assumed μ* of 0.13, the conventional value (arXiv:cond-mat/9604124), which we take at the phonons' root mean square energy", "program": "dft", "known_error": "In our tests on 39 superconductors it gave 0.3 to 5.5 times the measured transition temperature, and typically 1.3 times, on 20 its λ was typically 1.5 times the value inferred from experiment, and a few metals that hardly superconduct, or don't, got transitions of up to 12 K."}, "notes": ["The mesh of phonons stands for a supercell 16 Å wide. The electrons' smearing of 0.4 eV, with which the phonons were calculated, can hide a weak charge-density wave. For the sums over the Fermi surface, the phonons and their coupling were interpolated onto a much denser mesh.", "Spin–orbit coupling is left out, which may matter with Ta.", "Our own script gets the gap at 0 K, which is Δ and not 2Δ, from the isotropic transition by Mitrović's fit, the coherence length from that gap, and the penetration depth from λ and the plasma energy, as means over directions for a crystal without defects."], "values": {"electron_phonon_coupling_lambda": 0.82, "lambda_by_the_element_that_moves": {"Hf": 0.09, "Ta": 0.54, "C": 0.19}, "three_lowest_branches_share_of_lambda_percent": 40, "most_strongly_coupled_share_of_the_zone_that_gives_half_of_lambda_percent": 35, "superconducting_temperature_K": 8.1, "superconducting_temperature_at_other_mu_star_K": {"0.10": 10, "0.16": 6.2}, "superconducting_temperature_anisotropic_K": 8.7, "superconducting_temperature_by_mcmillans_formula_K": 9.4, "superconducting_temperature_by_allen_and_dynes_formula_K": 9.9, "superconducting_gap_meV": 1.3, "gap_spread_percent": 43, "london_penetration_depth_nm": 36, "coherence_length_nm": 84, "sommerfeld_coefficient_with_phonon_enhancement_mJ_per_K2_per_mol_of_formula_units": 9.5, "states_of_both_spins_at_fermi_level_per_eV_per_atom": 0.28, "plasma_energy_eV": 7.4, "root_mean_square_fermi_speed_1e6_m_per_s": 0.93, "coupling_weighted_logarithmic_mean_phonon_energy_meV": 21, "coupling_weighted_root_mean_square_phonon_energy_meV": 38, "lambda_times_mean_square_phonon_energy_meV2": 1200, "phonon_energy_below_which_half_of_lambda_lies_meV": 16, "highest_phonon_energy_meV": 92}, "structure": {"cell": {"a": 4.5}, "sites": [["Hf", "1a", 0, 0, 0], ["Ta", "3c", 0, 0.5, 0.5], ["C", "1b", 0.5, 0.5, 0.5], ["C", "3d", 0.5, 0, 0]], "relaxed_in": "r²SCAN", "starting_structure": "a calculated one from the Alexandria database"}, "ground_state": {"method": "r²SCAN", "program": "dft", "energy_above_hull_meV_per_atom": 11, "magnetic_order": "none"}, "notes_on_the_results": {"notes": ["The anisotropic transition temperature is from equations that let the gap vary over the Fermi surface, and follow the density of states away from the Fermi level. At a quarter of that temperature, the middle 90% of the states at the Fermi level have gaps of 0.97 to 1.54 meV, a spread of 43% of their mean.", "With an eighth of the points on the mesh for the Fermi surface, λ comes out 2% lower, and the transition 0.3 K lower. The full mesh's density of states is within 3% of the converged one. There were 2 runs, in which the phonons' mesh, the k-points and the Fermi surface's mesh stood for supercells of the following widths. At 14, 27 and 81 Å, the softest phonons depended much on their interpolation, and λ was 0.81. The run at 16, 31 and 94 Å gave this result."]}, "run_times": {"this_property": ["r²SCAN single point, 2 runs (8 atoms): 5 s (5×5×5 k-mesh) and 6 s (11×11×11 k-mesh) on 4 vCPUs (AMD EPYC).", "r²SCAN relaxation (8 atoms, 500 k-points, 4 steps): 10 s on 4 vCPUs (AMD EPYC).", "r²SCAN DFPT electron–phonon coupling with its ground state, Boltzmann resistivity and Eliashberg equations, 2 runs (8 atoms): 5.6 min (6×6×6 k-mesh, 3×3×3 q-mesh, 18×18×18 fine k- and q-mesh) and 9.6 min (256 k-points, 32-point q-mesh, 6,912-point fine k- and q-mesh) on 16 vCPUs (AMD EPYC).", "Together these used 4.1 vCPU-hours."]}}